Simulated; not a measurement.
{"formula": "Fe3C", "space_group": "Pnma", "property": "relaxed structure and ground state", "method": {"name": "vdW-DF3-opt2", "program": "VASP 6.6.1", "in_general": "The crystal is relaxed with density functional theory in VASP, a plane-wave PAW code, using vdW-DF3-opt2, a nonlocal van der Waals functional, with spin. DFT starts from a learned potential's guess (PET-MAD or PET-OMat) where that lies near the starting structure, and from the starting structure too where the guess goes far. A few collinear magnetic orders are tried wherever a moment survives, and the relaxation keeps the starting symmetry unless such an order lowers it. All this is at 0 K, for perfectly ordered crystals, without zero-point energy, spin–orbit coupling or a Hubbard U. VASP gives the energies, forces and stresses, and our own optimiser moves the atoms and the cell, with the stress corrected for the finite cutoff.", "caveats": ["This functional's exchange is a GGA's, which makes a magnetic insulator's gap far too narrow, or closes it. In our test rev-vdW-DF2 gave NiCl₂ 1.0 eV, where HSE06 gave 4.2."]}, "notes": ["This functional's exchange is a GGA's, which makes a magnetic insulator's gap far too narrow, or closes it. In our test rev-vdW-DF2 gave NiCl₂ 1.0 eV, where HSE06 gave 4.2."], "values": {"volume_Å3_per_atom": 9.22, "density_g_per_cm3": 8.08, "formation_energy_eV_per_atom": 0.001, "band_gap_eV": 0.0, "magnetic_order": "ferromagnetic", "net_spin_moment_μB_per_formula_unit": 5.23, "largest_atomic_spin_moment_μB": 1.79}, "structure": {"cell": {"a": 4.978, "b": 6.693, "c": 4.428}, "sites": [["Fe", "4c", 0.0355, 0.25, 0.1618], ["Fe", "8d", 0.1785, 0.0679, 0.6677], ["C", "4c", 0.3785, 0.25, 0.9358]], "relaxed_in": "vdW-DF3-opt2", "starting_structure": "a measured one from the Crystallography Open Database", "before_relaxation": {"space_group": "Pnma", "cell": {"a": 5.092, "b": 6.741, "c": 4.527}, "sites": [["Fe", "4c", 0.0388, 0.25, 0.1578], ["Fe", "8d", 0.1834, 0.0689, 0.6656], ["C", "4c", 0.3764, 0.25, 0.9426]]}}, "measured": ["Measured at an unlisted temperature: a = 5.092 Å, b = 6.741 Å and c = 4.527 Å (Fruchart et al., Journal of Solid State Chemistry, 1984; COD 1008725). The relaxed volume is 5.1% smaller. In the measured cell, the relaxed fractional coordinates put every atom within 0.04 Å of its measured place."], "notes_on_the_results": {"notes": ["Relaxed Fe₃C: space group Pnma, 16 atoms in the primitive cell, 9.22 Å³ per atom, 8.08 g/cm³", "Neighbours: Fe1 has 2 C at 1.95 and 1.98 Å (144° apart) and 12 Fe at 2.50 to 2.65 Å. Fe2 has 3 C (1 at 1.97, 1 at 1.98 and 1 at 2.38 Å, the nearest two 98° apart) and 11 Fe at 2.44 to 2.65 Å. C has 8 Fe (6 at 1.95 to 1.98 and 2 at 2.38 Å).", "Formation energy: 0.001 eV per atom, from ferromagnetic bcc Fe (space group Im-3m) and graphite (space group P6_3/mmc).", "Magnetism: ferromagnetic, with a net moment of 5.23 μB per formula unit (μ₀M = 1.654 T). The moments within atomic spheres, whose radii are about 0.4 of each atom's shortest bond and so grow with it, are Fe1 1.79, Fe2 1.67, C −0.12 μB.", "This is the lowest state found from 16 collinear starts. On the structure relaxed from parallel spins, rougher runs with fewer k-points give the states these energies in meV per Fe, by the share of pairs that are opposed: parallel, 0; none of Fe2–Fe2 at 2.44 Å, all at 2.49 Å and all of Fe1–Fe2 at 2.50 Å (1.1 to 1.4 μB on Fe), +69; none of Fe2–Fe2 at 2.44 Å, none at 2.49 Å and all of Fe1–Fe2 at 2.50 Å (1.2 μB on Fe), +77; all of Fe2–Fe2 at 2.44 Å, half at 2.49 Å and all of Fe1–Fe2 at 2.50 Å (0.6 to 1.4 μB on Fe), +84. With each relaxed and with the full k-points, the best other state lies 53 meV per Fe higher. The list leaves out further states, from +77 up.", "Band gap (vdW-DF3-opt2): none, so it is a metal. The density of states at the Fermi level, averaged over about 0.1 eV, is 0.87 per eV per atom. Its spin polarisation is 21%, in favour of the minority spin."]}, "run_times": {"this_calculation": ["VASP, vdW-DF3-opt2 single point, 20 runs: from 97 s (16 atoms, 36 k-points, spin-polarised, light settings) to 52 min (32 atoms, 100 k-points, spin-polarised, light settings) on 32 vCPUs, summing to 2.6 h.", "The learned potential PET-OMat, finite-difference Hessian to precondition DFT's relaxation, 2 runs (16 atoms): 9 to 10 s each on 4 vCPUs.", "VASP, vdW-DF3-opt2 relaxation, 2 runs (16 atoms, 144 k-points, spin-polarised): 18 min (5 steps) and 22 min (6 steps) on 32 vCPUs (AMD EPYC).", "VASP, vdW-DF3-opt2 single point with band energies (16 atoms, 320 k-points, bands at 165 k-points, spin-polarised): 14 min on 32 vCPUs (Intel Xeon).", "Together these used 112 vCPU-hours."]}}